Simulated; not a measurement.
{"formula": "Mg10Si3O14(OH)4", "space_group": "Pnnm", "property": "the elastic constants, and the bulk, shear and Young's moduli", "method": {"name": "small strains, starting from the crystal as relaxed in r²SCAN+rVV10", "program": "our DFT code", "run_in": "r²SCAN+rVV10", "as_run": ["Our DFT code strained the relaxed crystal, in r²SCAN+rVV10."], "in_general": "The cell is strained slightly along each independent direction, its atoms are relaxed, and the elastic constants are read from the stresses, in the ground state's own method and magnetic order. The moduli are Hill's means for a dense polycrystal at 0 K. They say how a perfect crystal gives at first, and nothing of when it yields or breaks. Our DFT code, VASP or ABINIT gives the forces and stresses, and our own scripts fit the constants to them. Outside our DFT code they also relax the atoms, and they correct VASP's stress for its cutoff."}, "notes": ["Our DFT code strained the relaxed crystal, in r²SCAN+rVV10."], "structure": {"cell": {"a": 5.085, "b": 13.944, "c": 8.7}, "sites": [["Mg", "4e", 0, 0, 0.3417], ["Mg", "4f", 0, 0.5, 0.3215], ["Mg", "4g", 0.3321, 0.1737, 0], ["Mg", "8h", 0.1577, 0.8235, 0.1759], ["H", "8h", 0.0782, 0.191, 0.3976], ["Si", "2a", 0, 0, 0], ["Si", "4g", 0.0145, 0.3763, 0], ["O", "4g", 0.0075, 0.2583, 0], ["O", "4g", 0.2937, 0.5857, 0], ["O", "4g", 0.3047, 0.921, 0], ["O", "8h", 0.0182, 0.2474, 0.3413], ["O", "8h", 0.145, 0.0734, 0.1455], ["O", "8h", 0.1683, 0.4136, 0.1568]], "relaxed_in": "r²SCAN+rVV10", "starting_structure": "a published one from the Crystallography Open Database, whose coordinates are uncertain"}, "values": {"bulk_modulus_in_GPa": 155, "shear_modulus_in_GPa": 102, "Young's_modulus_in_GPa": 250}, "notes_on_the_results": {"notes": ["Elastic constants in GPa (atoms relaxed under strains of about 1%, x along a and y in the plane of a and b): C₁₁ = 288, C₁₂ = 72.0, C₁₃ = 96.7, C₂₂ = 317, C₂₃ = 79.2, C₃₃ = 297, C₄₄ = 95.1, C₅₅ = 102, C₆₆ = 95.2.", "A polycrystal, by Hill's mean: bulk modulus 155 GPa, shear modulus 102 GPa, Young's modulus 250 GPa, Poisson's ratio 0.23."]}, "run_times": {"this_calculation": ["Our DFT code, r²SCAN+rVV10 relaxation in a fixed cell for the elastic constants, 7 runs (70 atoms, 36 k-points): from 15 s (1 step) to 54 s (5 steps) on 16 vCPUs (AMD EPYC), summing to 4.9 min."]}}